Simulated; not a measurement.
{"material": "I4₁/amd HfSiO₄(101) on Fm-3m Cu(100)", "what": "A dielectric film's permittivity, and the inverse capacitance of its ideal interface, calculated in r²SCAN+rVV10", "check_against_measurements": "The interface capacitance from this method failed its check against measurements, so it is only an ideal, abrupt interface's and shouldn't be taken for a real device's. On six measured capacitors it did worse than guessing, being about 60 m²/F too low for two of amorphous Al₂O₃, for which sapphire stood in, and from 7 too low to 9 too high for the others. The permittivities were far better than guessing, but also missed the bars that were set beforehand: the static one through a few crystals with soft modes, and the electronic one narrowly.", "cell": {"method": "Both lattices are from r²SCAN+rVV10 in VASP, and the electrode is strained to fit the film. This is the pair's smallest fit, whose faces needn't be those that would grow. The learned potential PET-MAD, with D3's dispersion, relaxed 32 placings and chose the endings and how the two lie. r²SCAN+rVV10 in our DFT code then relaxed the stack to 0.01 eV/Å, within any symmetry that it nearly had, and with the electrode's last 3 Å held where that potential left it. The DFT runs have no spin. It wasn't searched for unstable modes, and nothing tests whether the two would react.", "film": {"bulk_lattice_lengths_A": [6.557, 6.557, 5.963], "atoms": 120, "thickness_between_outer_atoms_A": 20.6, "plane_at_the_interface_before_relaxing": "4 O and 2 Hf"}, "electrode": {"bulk_lattice_lengths_A": [3.569, 3.569, 3.569], "atoms": 54, "thickness_between_outer_atoms_A": 8.9, "plane_at_the_interface_before_relaxing": "9 Cu", "strain_in_the_plane": "+3.8% and −2.4%"}, "shortest_distance_across": "2.11 Å, from the electrode's Cu to the film's O"}, "definitions": "The permittivity is along the film's normal. For a film of thickness t, 1/C per area is t/(ε ε₀) plus this one interface's inverse capacitance, and a capacitor's other interface adds its own. t counts from where the film would begin if all its atoms had the density of its middle, and each Å by which that plane is moved into the film adds 11.29/ε m²/F. A negative value only means that the film acts thinner than t. The added oxide thickness is the same quantity in Å of SiO₂. The electrode's imperfect screening is included. A small part of that, the Fermi level's rise within its bands, was worked out from its levels outside the program. Here t counts from 1.29 Å above the electrode's highest atom. Our DFT code's own output counts t from the input's dielectric_boundary, midway between the two sides, and lacks that small part, so it prints another value.", "with_relaxed_ions": {"method": "r²SCAN+rVV10, on 5×3 k-points with 0.15 eV of Gaussian smearing. A charged sheet over the film draws in 3×10¹² electrons per cm², and the values come from a straight line through the potential's change in the film. The ions relax in its field, at 0 K, with the film free along its normal and in shear but clamped in its plane. Constant forces cancel those that the first relaxation left.", "program": "Our DFT code (PAW, 500 eV)", "known_error": "The permittivity was a median of 4% from measurements at room temperature, on 39 crystals, but four of the five measured above 30 came out 18 to 110% too high. The inverse capacitance failed its check, and in trials on about 40 stacks a thicker film, a tighter relaxation or an electrode's finer k-mesh moved it by up to 0.8 m²/F, but for one that then fell into another structure.", "errors_from_the_lines_bend_and_any_leak_alone": {"permittivity": 0.02, "inverse_capacitance_m2_per_F": 0.02}, "static_permittivity": 11.5, "inverse_interface_capacitance_m2_per_F": -0.3, "added_oxide_thickness_A": -0.1}, "with_frozen_ions": {"method": "r²SCAN+rVV10, on 5×3 k-points with 0.15 eV of Gaussian smearing. A charged sheet over the film draws in 3×10¹² electrons per cm², and the values come from a straight line through the potential's change in the film. The ions are frozen.", "program": "Our DFT code (PAW, 500 eV)", "known_error": "The permittivity was 5% too high on average, against 36 measured crystals. This inverse capacitance wasn't compared with measurements. A k-mesh twice as fine moved it by up to 0.3 m²/F on ten electrodes. VASP repeated it within 0.5 on five of the six stacks that had a value in both codes.", "errors_from_the_lines_bend_and_any_leak_alone": {"permittivity": 0.002, "inverse_capacitance_m2_per_F": 0.02}, "electronic_permittivity": 3.77, "inverse_interface_capacitance_m2_per_F": 1.1, "added_oxide_thickness_A": 0.4}, "bulk_crystal": {"method": "The dielectric response of the film's bulk crystal in r²SCAN+rVV10, along the film's normal, at 0 K and in a fixed cell", "program": "our DFT code", "known_error": "Against measurements, the electronic value was 5% too high on average (41 crystals). The static one was a median of 5% off (43), but up to 60% too high where a mode is soft, and over three times too high in rutile.", "pressure_at_this_lattice_GPa": 0.7, "static_permittivity": 11.4, "electronic_permittivity": 3.77}, "structure": {"about": "As relaxed above. The first 120 atoms are the film's.", "cell_in_the_plane_A": [[5.512, 0.0], [-2.288, 10.542]], "symbols": "Hf O O O O Si Si O O O O Hf Hf O O O O Si Si O O O O Hf Hf O O O O Si Si O O O O Hf Hf O O O O Si Si O O O O Hf Hf O O O O Si Si O O O O Hf Hf O O O O Si Si O O O O Hf Hf O O O O Si Si O O O O Hf Hf O O O O Si Si O O O O Hf Hf O O O O Si Si O O O O Hf Hf O O O O Si Si O O O O Hf Cu Cu Cu Cu Cu Cu Cu Cu Cu Cu Cu Cu Cu Cu Cu Cu Cu Cu Cu Cu Cu Cu Cu Cu Cu Cu Cu Cu Cu Cu Cu Cu Cu Cu Cu Cu Cu Cu Cu Cu Cu Cu Cu Cu Cu Cu Cu Cu Cu Cu Cu Cu Cu Cu", "positions_A": "4.53 3.42 37.35; 3.15 4.86 37.52; -0.01 1.69 37.52; 2.90 2.22 37.05; 0.57 4.58 36.70; 0.30 0.29 36.77; 2.98 2.28 35.47; 4.32 3.27 35.33; 0.43 0.39 35.10; 1.71 2.86 34.66; 3.17 0.90 34.66; 0.33 4.39 34.37; 1.41 1.12 33.30; -0.02 2.63 32.95; 4.05 4.58 32.95; 1.30 5.12 32.70; 2.87 2.20 32.21; 4.18 3.17 32.18; 1.43 5.21 31.08; 1.11 0.90 31.05; 4.31 3.26 30.56; 4.02 0.47 30.29; 1.56 3.80 30.29; 2.57 1.97 29.98; -0.19 4.01 28.87; 2.26 0.23 28.56; 0.81 2.18 28.56; 3.57 2.71 28.27; 1.26 5.09 27.79; 0.95 0.78 27.77; 3.71 2.82 26.66; -0.50 3.78 26.64; 1.09 0.88 26.16; 2.41 3.36 25.87; 3.85 1.41 25.87; 0.95 4.86 25.56; 2.10 1.62 24.45; 0.65 3.12 24.14; -0.80 5.07 24.14; 0.35 0.33 23.87; 3.55 2.70 23.37; -0.66 3.66 23.35; 0.48 0.43 22.26; 1.79 1.39 22.22; -0.53 3.76 21.73; 4.68 0.97 21.48; 2.22 4.29 21.48; 3.25 2.48 21.13; 0.46 4.50 20.06; 2.97 0.76 19.73; 1.50 2.71 19.76; 4.23 3.23 19.37; 0.38 0.31 19.11; 1.66 1.32 18.95; 4.36 3.29 17.73; 0.17 4.28 17.73; 1.70 1.43 17.36; 3.10 3.92 16.93; 4.58 1.87 17.01; 0.10 0.16 17.01; 0.63 8.69 37.35; -0.75 10.14 37.52; 1.60 6.96 37.52; -1.00 7.49 37.05; 2.19 9.85 36.70; 1.91 5.57 36.77; -0.92 7.55 35.47; 0.42 8.54 35.33; 2.05 5.66 35.10; 3.33 8.13 34.66; -0.73 6.17 34.66; 1.94 9.66 34.37; 3.03 6.39 33.30; 1.60 7.90 32.95; 0.15 9.85 32.95; 2.92 10.39 32.70; -1.03 7.47 32.21; 0.28 8.44 32.18; 3.04 10.48 31.08; 2.73 6.17 31.05; 0.41 8.53 30.56; 0.12 5.74 30.29; 3.17 9.07 30.29; -1.33 7.24 29.98; 1.42 9.28 28.87; 3.87 5.51 28.56; 2.43 7.46 28.56; -0.33 7.98 28.27; 2.88 10.36 27.79; 2.57 6.05 27.77; -0.19 8.09 26.66; 1.11 9.05 26.64; 2.71 6.15 26.16; -1.50 8.63 25.87; -0.05 6.68 25.87; 2.57 10.13 25.56; 3.71 6.90 24.45; 2.26 8.39 24.13; 0.82 10.34 24.14; 1.96 5.61 23.86; -0.35 7.97 23.38; 0.95 8.93 23.35; 2.09 5.71 22.25; 3.40 6.67 22.21; 1.07 9.02 21.73; 0.78 6.24 21.47; -1.69 9.55 21.49; -0.66 7.74 21.12; 2.08 9.76 20.07; -0.94 6.02 19.71; 3.11 7.96 19.72; 0.31 8.49 19.36; 1.96 5.60 19.05; 3.28 6.57 18.90; 0.51 8.61 17.74; 1.86 9.54 17.82; 3.37 6.61 17.30; -0.68 9.34 16.91; 0.74 7.23 16.94; 1.70 5.41 16.94; 0.13 6.03 6.00; 1.79 5.44 7.70; 0.13 6.03 9.47; 1.78 5.45 11.26; 0.04 6.12 12.95; 1.78 5.42 14.37; -0.99 8.37 6.00; 0.67 7.79 7.70; -1.00 8.39 9.47; 0.66 7.82 11.23; -0.98 8.36 13.07; 0.71 7.61 14.86; 0.17 0.17 6.00; -0.45 10.13 7.70; 0.18 0.17 9.47; -0.46 10.14 11.26; 0.21 0.18 13.08; -0.40 10.02 14.87; 4.56 2.52 6.00; 0.71 1.93 7.70; 4.57 2.50 9.47; 0.71 1.89 11.24; 4.55 2.52 13.05; 0.76 1.95 14.77; 3.44 4.86 6.00; -0.41 4.27 7.70; 3.44 4.85 9.48; -0.38 4.25 11.22; 3.51 4.82 12.93; -0.32 4.33 14.66; 2.32 7.20 6.00; 3.98 6.62 7.70; 2.31 7.21 9.47; 3.96 6.64 11.20; 2.33 7.27 12.97; 3.87 6.61 14.83; 1.20 9.54 6.00; 2.86 8.96 7.70; 1.20 9.55 9.48; 2.87 8.99 11.26; 1.17 9.55 13.05; 2.80 9.00 14.71; 2.37 1.34 6.00; 4.03 0.76 7.70; 2.38 1.33 9.47; 4.04 0.75 11.27; 2.39 1.33 13.08; 4.03 0.79 14.76; 1.25 3.69 6.00; 2.91 3.10 7.70; 1.26 3.68 9.47; 2.93 3.07 11.22; 1.29 3.58 12.96; 2.91 3.25 14.89"}, "run_times": ["structure search with the learned potential PET-MAD and D3 (174 atoms): 460 s on 16 vCPUs (AMD EPYC).", "r²SCAN+rVV10 relaxation of the stack in our DFT code (174 atoms): 543 s on 32 vCPUs (AMD EPYC).", "r²SCAN+rVV10 gating of the stack with frozen ions in our DFT code (174 atoms): 957 s on 32 vCPUs (AMD EPYC).", "r²SCAN+rVV10 gating of the stack with relaxed ions in our DFT code (174 atoms): 3,638 s on 60 vCPUs (AMD EPYC).", "r²SCAN+rVV10 dielectric response of the bulk crystal in our DFT code (12 atoms): 65 s on 16 vCPUs (AMD EPYC)."]}